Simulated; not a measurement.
{"formula": "GeS2", "space_group": "I-42d", "property": "point defect", "of": {"defect": "Cl on S's site"}, "method": {"name": "r²SCAN supercell at one k-point, searched from several starting structures in PBEsol, corrected for its size, and set against HSE06's band edges", "program": "VASP 6.6.1, with our DFT code for the band edges and the permittivity, and pydefect 0.10.1 for the correction", "known_error": "Twenty donors' levels were 0.15 eV from measured ones on average, but the seven deeper than 0.1 eV were 0.4 off and the worst 1.4; formation energies were 0.5 eV off for Schottky and Frenkel pairs, nearly all in halides, and a like calculation of neutral oxygen vacancies was 0.8 eV off."}, "notes": ["Charges from +1 to −1 were calculated, in a supercell of 48 atoms whose images lie 11.4 Å apart. There, at one mean-value k-point, away from Γ, VASP relaxed nine defect structures with PBEsol, and then, with r²SCAN, the best at each charge that the defect held. A relaxation stops, often at its first step in the second functional, once it is predicted to gain under 4 meV more in the first or 8 meV in the second, and that gain is counted. One that runs out of steps may have up to 50 meV left. The size correction (after Kumagai and Oba) uses a static permittivity of 7.5 to 9.0 by axis.", "The remaining notes are on the crystal's structure and ground state.", "The measured crystal that matches it was made under high pressure, and may be only metastable at normal pressure.", "A real form can lie above another if it is made at high pressure or temperature. DFT can also misrank two forms, as r²SCAN puts rutile above anatase, and hcp Co above bcc.", "The gap in r²SCAN is typically 20 to 30% too narrow, by our tests."], "caution": "Some of these results are doubtful; see the notes after them.", "structure": {"cell": {"a": 5.676, "c": 9.018}, "sites": [["Ge", "4a", 0, 0, 0], ["S", "8d", 0.2283, 0.25, 0.125]], "relaxed_in": "r²SCAN", "starting_structure": "a measured one from the Crystallography Open Database"}, "values": {"host_band_gap_eV": 3.7, "stable_charges": [1, 0, -1], "transition_levels": [{"charges": "+1/0", "above_valence_band_eV": 2.1, "below_conduction_band_eV": 1.6}, {"charges": "0/-1", "above_valence_band_eV": 2.18, "below_conduction_band_eV": 1.52}], "formation_energy_with_fermi_level_at_valence_band_top_eV": {"+1": -0.75, "0": 1.35, "-1": 3.54}, "formation_energy_with_fermi_level_in_mid_gap_eV": 1.1, "growth_for_these_energies": {"favours_the_defect": "most", "chemical_potentials_from_elements_at_0_K_eV": {"Cl": -1.4, "S": -0.59}, "in_equilibrium_with": ["elemental Ge", "solid Ge₂S₃Cl₂ (structure by analogy)"]}, "unpaired_electrons": {"+1": 0, "0": 1, "-1": 0}, "capture_of_a_carrier": {"charge_before": 0, "captures": "hole", "zero_phonon_line_eV": 2.1, "relaxation_energy_eV": 1.01, "mean_phonon_energy_meV": 22, "huang_rhys_factor": 45.7, "classical_barrier_to_nonradiative_capture_eV": 0.3, "emission_peak_if_radiative_eV": 1.09, "emission_width_at_300_K_eV": 0.55}}, "ground_state": {"method": "r²SCAN", "program": "our DFT code", "energy_above_hull_meV_per_atom": 7, "magnetic_order": "none"}, "notes_on_the_results": {"notes": ["Aligned by the mean electrostatic potential, HSE06's valence-band top lies 0.39 eV below r²SCAN's, and its conduction-band bottom 0.32 eV above r²SCAN's, whose gap is 2.99 eV with the supercell's settings. Unless it is said below, a deep level stays put while those edges move, so its depth changes by that edge's shift.", "At a charge of +1, it has 2 Ge at 2.38 Å, where S had 2 Ge at 2.23 Å. At a charge of 0, with one unpaired electron and 69% of the atoms' spin on one Ge and two S, it has 1 Ge at 2.15 Å, where S had 2 Ge at 2.23 Å (of which 1 Ge is now 3.66 Å away), and one Ge atom has moved 1.4 Å away from the defect's site. At a charge of −1, it has 1 Ge at 2.16 Å, where S had 2 Ge at 2.23 Å (of which 1 Ge is now 3.03 Å away), and lies 0.9 Å off the site.", "At a charge of 0 the defect can capture a hole from the valence-band top, which frees 2.10 eV. The atoms then move, by 10.9 amu^½ Å in mass-weighted distance, and give 1.01 eV to phonons, so the emission peaks at 1.09 eV. Of that relaxation, 0.03 eV is the correction for the cell's size, mostly for the ions' polarisation beyond it. The motion and its forces are only those within the cell. By the forces that set off that motion, the phonons' mean energy is 22 meV, and so the Huang–Rhys factor is 46. That makes the band 0.35 eV wide at half its height in the cold, and 0.55 eV at 300 K. The two states' parabolas cross 0.30 eV up, which is the classical barrier to capture without light. Any error in HSE06's gap passes into these energies. Stiff modes rule the phonons' mean energy, so the Huang–Rhys factor is a lower bound. In our tests in GaN, this method's emission peaks were 0.15 to 0.9 eV too low.", "Cl₂ is taken as no richer than at 1000 K and 1 bar, and all else is at 0 K. With the Fermi level less than 0.75 eV above the valence-band top, or less than 0.17 eV below the conduction-band bottom, its energy is below zero, so it would form until it had pushed the Fermi level back.", "The charge 0 is stable by only 0.04 eV, which is within this method's error, so it may not be stable at all. Only the nearest neighbours are listed, so longer bonds may be left out. HSE06 often makes so wide a gap too narrow, by a few tenths of an eV or, in the widest, by over 2 eV, so levels may lie further from one edge or both than is given, and one just inside the true gap may be missed. The edges' error also passes into the formation energies of charged states, and of those with a shallow or localised carrier.", "The remaining notes are on the crystal's structure and ground state.", "Its volume ends 6% larger than in the measured structure from which it began, which is beyond the usual error.", "The crystal lies 7 meV per atom above another structure of this formula, a measured one (COD 2106673) in space group P2_1/c, whose strongest bonds, judged by their lengths, form layers."]}, "run_times": {"this_property": ["Our DFT code, r²SCAN single point (6 atoms, 75 k-points): 5 s on 4 vCPUs (AMD EPYC).", "Our DFT code, HSE06 single point with band energies (6 atoms, 75 k-points, bands at 7 k-points): 40 s on 16 vCPUs (AMD EPYC).", "Our DFT code, r²SCAN single point with band energies (6 atoms, 5×5×5 k-mesh, bands at 4 k-points): 6 s on 4 vCPUs (AMD EPYC).", "Our DFT code, r²SCAN DFPT Γ-point phonons, permittivity and Born charges with their ground state (6 atoms, 75 k-points, further k-points of its own for the field's response): 14 s on 16 vCPUs (AMD EPYC).", "pydefect, finite-size charge corrections, 10 runs: 1 to 2 s each on 4 vCPUs (AMD EPYC), summing to 15 s.", "Its runs, timed or not, include those on the perfect crystal, and any on an element, but not those behind its hull of competing phases."]}}